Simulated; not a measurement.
{"series": "The resistivity of foreign atoms between the sites of Ni3Si", "what_changes": "the foreign element", "about": "These values are gathered from the members' own records, and the series may have further members that aren't given here. A pair of members is compared in the methods that have both. The methods disagree on it if two put it in opposite orders, each by more than any stated margin, and it's otherwise too close to tell if one is within that margin. Signs are counted likewise. A percentage is null where the mean size is within the margin. Agreement between methods doesn't show that they're right.", "quantities": [{"quantity": "the added resistivity in the dilute limit, in µΩ·cm per at.%, as a mean over directions", "methods_and_checks": ["The cold residual resistivity of a lone relaxed defect, by plane-wave PAW DFT, with no spin–orbit coupling. This method passed its lab check on elemental metals. The main method differed from the measured residual resistivities of 67 solutes and vacancies, in 12 elemental metals, by 30% on average, where our limit for passing is 35%. The 6 vacancies were off by a factor of 1.6 on average (5 too high), and the 12 solutes in cobalt by a factor of 1.6 on average (11 too low). The worst was a magnetic solute, too low by a factor of 4.9 in r²SCAN, but within a quarter in three other functionals. The main method differed from 6 less certain values, among them Ru's only two, by a factor of 2.3 on average. We found no measurement for Rh, Ir or a compound."], "members": [{"member": "C", "note": "The small cell's value is 27% higher, so the large one's may not have converged.", "r²SCAN": 37.5, "PBEsol": 44.3, "RPBE": 42.0, "LAK": 31.6}, {"member": "N", "note": "The small cell's value is 43% higher, so the large one's may not have converged.", "r²SCAN": 44.9, "PBEsol": 53.0, "RPBE": 49.2, "LAK": 38.3}, {"member": "O", "r²SCAN": 47.6, "PBEsol": 49.2, "RPBE": 51.2, "LAK": 47.4}, {"member": "Cl", "note": "A host atom has moved 0.69 Å from its site, so the name says only how the defect began, and the method is less reliable for it. Its r²SCAN energy of formation is about 0.7 eV lower than in the small cell, and so may not have converged. Even the large cell's outer half moves by 0.03 Å (rms), where under 0.01 is usual, so the defect's resistivity and energy may depend on the cell. ", "r²SCAN": 180.0, "PBEsol": 207.0, "RPBE": 209.0, "LAK": 154.0}], "agreement": {"margin": 0.1, "all methods": {"on_each_member's_sign": {"agree": 4, "disagree": 0}, "on_each_pair's_order": {"agree": 5, "disagree": 1}}, "PBEsol against r²SCAN": {"on_each_member's_sign": {"agree": 4, "disagree": 0}, "on_each_pair's_order": {"agree": 5, "disagree": 1}, "mean_difference": 10.9, "mean_absolute_difference_as_percent_of_the_mean_size": 14.0, "mean_absolute_difference_in_changes_between_members_as_percent_of_their_mean_size": 18.0}, "RPBE against r²SCAN": {"on_each_member's_sign": {"agree": 4, "disagree": 0}, "on_each_pair's_order": {"agree": 6, "disagree": 0}, "mean_difference": 10.4, "mean_absolute_difference_as_percent_of_the_mean_size": 13.4, "mean_absolute_difference_in_changes_between_members_as_percent_of_their_mean_size": 17.8}, "LAK against r²SCAN": {"on_each_member's_sign": {"agree": 4, "disagree": 0}, "on_each_pair's_order": {"agree": 6, "disagree": 0}, "mean_difference": -9.68, "mean_absolute_difference_as_percent_of_the_mean_size": 12.5, "mean_absolute_difference_in_changes_between_members_as_percent_of_their_mean_size": 18.2}}}]}